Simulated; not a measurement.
{"formula": "CuGaTeS", "space_group": "I2_12_12_1", "property": "band gap", "method": {"name": "HSE06, without phonons or spin–orbit coupling, but for the values that name the coupling", "program": "dft", "known_error": "In our tests on 80 compounds of Cu or Ag, HSE06 missed the measured gap by 0.35 eV on average, and was usually too narrow."}, "notes": ["The change that spin–orbit coupling makes to the gap is from HSE06 made self-consistent with it."], "values": {"band_gap_eV": 1.32, "gap_type": "direct", "valence_top_at": "Γ", "conduction_bottom_at": "Γ", "least_direct_gap_eV": 1.32, "band_gap_with_spin_orbit_eV": 1.18, "least_direct_gap_with_spin_orbit_eV": 1.18}, "structure": {"cell": {"a": 5.652, "b": 5.713, "c": 11.261}, "sites": [["Cu", "4c", 0, 0.25, 0.0992], ["Ga", "4c", 0, 0.25, 0.6142], ["Te", "4a", 0.2303, 0, 0.25], ["S", "4b", 0.25, 0.5079, 0]], "relaxed_in": "r²SCAN", "starting_structure": "a calculated one from the Open Quantum Materials Database"}, "ground_state": {"method": "r²SCAN", "program": "dft", "energy_above_hull_meV_per_atom": 66, "band_gap_eV": 0.68, "band_gap_with_spin_orbit_eV": 0.59, "magnetic_order": "none"}, "run_times": {"this_property": ["HSE06 single point with band energies (8 atoms, 75 k-points, bands at 3 k-points): 39 s on 16 vCPUs (AMD EPYC).", "HSE06 single point (8 atoms, 3×3×3 k-mesh): 11 s on 16 vCPUs (AMD EPYC).", "HSE06+SOC single point (8 atoms, 3×3×3 k-mesh): 50 s on 16 vCPUs (AMD EPYC).", "Together these used 27 vCPU-minutes."]}}